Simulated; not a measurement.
{"formula": "VSiTe", "space_group": "P4/nmm", "property": "altermagnetism and spin splitting", "method": {"name": "r²SCAN+rVV10", "program": "dft", "known_error": "Its classing of a given order agreed with a second analysis for all 137 antiferromagnets in our tests, so it is as sure as the calculated order and structure."}, "notes": ["The values leave out spin–orbit coupling."], "caution": "The crystal's structure or ground state is in some doubt; see the notes after the results.", "values": {"is_altermagnet": false, "largest_spin_moment_within_a_sphere_μB": 0.97}, "structure": {"origin_choice": 2, "cell": {"a": 3.442, "c": 9.741}, "sites": [["V", "2c", 0.25, 0.25, 0.1914], ["Si", "2a", 0.75, 0.25, 0], ["Te", "2c", 0.25, 0.25, 0.6684]], "relaxed_in": "r²SCAN+rVV10", "starting_structure": "a calculated one from the Alexandria database"}, "ground_state": {"method": "r²SCAN+rVV10", "program": "dft", "energy_above_hull_meV_per_atom": 150, "magnetic_order": "antiferromagnetic"}, "notes_on_the_results": {"notes": ["In the calculated order, spins are opposed in all of the V–V pairs at 3.44 Å and in half at 4.45 Å. The real crystal's pattern can be another.", "It isn't an altermagnet, since a translation takes one spin's atoms to the other's, which makes the two spins' bands the same at every k-point. None of the orders that were searched is one.", "The remaining notes are on the crystal's structure and ground state.", "DFT often gives a metal weak moments that the real one lacks, so this one's may not be real."]}}